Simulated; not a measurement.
{"title": "Co-reactant's ligand exchange, on α-cristobalite SiO₂(101) with 4.9 single silanols per nm²: first WF₆ binds at O–H and loses F as HF; and in this step HCOOH replaces the grafted group's F with O₂CH, releasing HF", "sort": "co-reactant's ligand exchange", "process": "Steps of this sort occur in a co-reactant's half-cycle of atomic layer deposition. These molecules and this surface are one of many combinations that were calculated for comparison, and need not be a working process.", "equation": "O–WF₅* + HCOOH → O–WF₄(O₂CH)* + HF", "notation": "A star marks what is bound to the surface. The atoms before a grafted atom count the surface's hydrogens that its ligands have taken, and it may be bonded to more.", "surface": "α-cristobalite SiO₂(101) with 4.9 single silanols per nm², carrying the product of O–H* + WF₆ → O–WF₅* + HF. Its W atom is bonded to one O of the face's own", "molecules": ["WF₆, tungsten hexafluoride", "HCOOH, formic acid", "HF, hydrogen fluoride"], "series": [{"series": "on α-cristobalite SiO₂(101) with 4.9 single silanols per nm²: first MF₆ binds at O–H and loses F as HF; and in this step HCOOH replaces the grafted group's F with O₂CH, releasing HF", "what_changes": "the central atom M", "here": "W"}, {"series": "on α-cristobalite SiO₂(101) with 4.9 single silanols per nm²: first WF₆ binds at O–H and loses F as HF; and in this step HY replaces the grafted group's F with Y, releasing HF", "what_changes": "the molecule HY", "here": "HCOOH"}], "method": {"slab": "The slab was cut from the bulk crystal, with two sheets of tetrahedra. Its lowest layers are held at the bulk's places, and their cut bonds are capped with H. Its top was annealed with the learned potential PET-MAD-S 1.6, and r²SCAN+rVV10 then chose among several forms. The cell has r²SCAN+rVV10's own lattice constants. For this record DFT relaxed all but the 40 held atoms of the slab's 117 (WSi₃₂H₁₅O₆₄F₅), in a periodic cell of 12.86 by 12.86 Å at 99° (1.63 nm²) that is 25 Å high. Any DFT that went into making the slab beforehand, as for its lattice constants, was done in our DFT code, another plane-wave PAW code.", "dft": "Plane-wave PAW DFT in VASP 6.6.1, with a cutoff of 500 eV, the Γ point alone, Gaussian smearing of 0.01 eV and a dipole correction. Each gas is one molecule in a box, at the same cutoff. The PAW datasets are VASP's C_GW_new, F_GW_new, H_GW, O_GW_new, Si and W_sv_GW, whose projectors are applied in real space on slabs. Structures were converged on r²SCAN+rVV10's own forces, to 0.03 eV/Å unless a doubt says otherwise, by our optimiser, in which a learned potential only chooses the next point. Each energy is then a single point from a fresh start, with its total moment held at a whole number. Where a closed shell on a slab had orbitals that polarise easily, or a narrow gap, a start with opposed moments was tried too, and a triplet if that won, if the gap was narrow or, in r²SCAN+rVV10, if one atom had filled and empty levels close together. A molecule with a small gap was tried at other total moments. Other methods began from r²SCAN+rVV10's moments, and on a slab kept an open shell's total. The lowest state is given, and that search can miss a lower one. The values in HSE06-D3(BJ), rev-vdW-DF2 and RPBE are such single points on r²SCAN+rVV10's structures, and not those methods' own minima or saddles. RPBE has no dispersion term, so can put a state that dispersion binds, as it does a large adsorbed molecule, far too high. Short launches in RPBE start each run, seed its spins, and print the charges of r²SCAN+rVV10's orbitals, which they then hold still. Their energies and forces, of which VASP can warn, aren't used.", "search": "Paths were searched with the potential PET-MAD (PET-MAD-S 1.6, learned from r²SCAN without spin), with D3(BJ) added. From 8 choices of reacting atoms it relaxed 288 poses with the bonds half made, tried to climb from 35 of them to saddles, and drove the bonds from 20 other starts, and found 30 paths, repeats included. The choices were of these sorts: at the grafted W, with the molecule's hydrogen going straight to the F; at the grafted W, with the acid's other oxygen binding. A second learned potential made 192 further searches for saddles and relaxed 200 poses of the adsorbed gas. The path that is given began as the second potential's proposal. 9 of the lowest paths were then tried in DFT. The record gives one that runs downhill from the gas if there is one, and otherwise the lowest, preferring those without side reactions. Each saddle has a negative curvature in DFT, and was followed down on both sides. A lower path, or another reaction altogether, may exist. Any barrier between the gas and the path's start wasn't searched for in DFT.", "clusters": "A value “on a cluster” is the slab's in HSE06-D3(BJ), plus the named method's less HSE06-D3(BJ)'s on CH3F5O3W, which is cut from each structure around the reacting atoms, with H on its 1 cut bonds. A gas is its own cluster. Those runs are PySCF's, all-electron and scalar-relativistic (X2C), with density fitting and no counterpoise correction. The functionals are in x2c-TZVPPall with added diffuse functions, and the VV10 and rVV10 terms are evaluated on densities that were converged without them. Whatever the cluster leaves out, such as most of a molecule's binding by dispersion, stays the hybrid's. As a test of the cut, the change from r²SCAN+rVV10 to HSE06-D3(BJ) in the barrier differs by 0.02 eV between cluster and slab, or 2% of that value. In six other cases, ωB97M-V's values on a cluster lay a mean 0.07 eV (6%) from its values on the whole slab in our DFT code, mostly binding more, and 0.19 eV (25%) for one adsorption.", "zero_point_terms": "They are harmonic, from the vibrations of 12 atoms at and around the reacting bonds, with all the others held. Each is for r²SCAN+rVV10's own states, and needn't suit a method whose value is between others. DFT's are from central differences of 0.03 Å, which soften the turning of an X–H, so that a free H₂'s or HF's reads up to about 200i cm⁻¹. "}, "known_errors": ["This sort of step missed our check against measurements. Against 4 measured apparent activation energies, of silanes with silica's OH and of water with Al–CH₃, with zero-point terms added, r²SCAN+rVV10 was off by 0.27 eV on average (31% of their mean size), and too low in 2. On the same structures the error was 0.26 eV (30%) in HSE06-D3(BJ), 0.28 eV (33%) in rev-vdW-DF2, 0.48 eV (56%) in RPBE. Of 5 differences over 0.3 eV between those cases, r²SCAN+rVV10 had the right sign in 3, and was off by 0.45 eV (55%) on average. One reference was measured in supercritical CO₂, and one is our slope through two measured rates. No barrier of a metal precursor, or on a nitride, was checked. As a rough test of energies, one molecule's ligand exchanges in r²SCAN+rVV10 released this share of a whole cycle's measured heat, which includes the film's condensation: 72% for Al₂O₃. These checks, and any counts of repeated searches, are from calculations in our DFT code, another code. On our DFT code's structures for 81 cases, VASP's barriers and energies differed from that code's by a mean 0.016 eV in r²SCAN+rVV10 (1.4% of their mean size), by 0.009 eV or less in HSE06-D3(BJ) and RPBE (under 1%), and by 0.031 eV in rev-vdW-DF2 (3%). In the 38 quickest of 64 cases that were repeated whole, r²SCAN+rVV10's values differed by a median 0.013 eV (1%). But three of those searches ended with another path or site, and had values up to fourfold, or 1.5 eV, apart.", "In 97 random steps of this kind, searched with one potential, a second search with twice the tries found a path more than 0.1 eV lower, or one with no barrier, in 16, where barriers averaged 0.9 eV. Three slower ones hadn't ended, and neither search can find a mechanism that wasn't among its routes.", "In our DFT code, a finer k-mesh moved barriers and reaction energies by under 0.01 eV on average (under 1%), and by 0.17 eV at most.", "Energies are electronic ones, extrapolated to no smearing, with no zero-point, thermal or entropy terms and no spin–orbit coupling. They hold for this slab and coverage, and the slab's size wasn't varied for this case."], "doubts": ["Some of these results are doubtful; see the notes after them."], "reacting_bonds": {"site_and_mechanism": "at the grafted W, with the acid's other oxygen binding", "bonds_to_form": ["H121–F116", "W112–O120"], "bonds_to_break": ["O118–H121"], "bonds_free_to_break_or_stay": ["W112–F116"]}, "outcome": "One saddle was found on the path. The path's largest rise is from the adsorbed complex to the products apart.", "values": [{"quantity": "barrier", "definition": "The energy of the saddle less that of the adsorbed complex. The path itself starts 0.48 eV above the latter, and no barrier between those two was calculated.", "eV": {"r²SCAN+rVV10": 1.06, "HSE06-D3(BJ)": 1.13, "rev-vdW-DF2": 1.1, "RPBE": 1.35, "ωB97M-V on a cluster": 1.15}, "agreement": "The slab's 3 methods with dispersion span 0.07 eV, or 7% of r²SCAN+rVV10's value.", "zero_point_term_to_add_eV": {"r²SCAN+rVV10": -0.04}}, {"quantity": "saddle's energy from the gas", "definition": "The energy of the saddle less that of the reactants apart. It's negative where the saddle lies below the gas's level.", "eV": {"r²SCAN+rVV10": 0.22, "HSE06-D3(BJ)": 0.3, "rev-vdW-DF2": 0.32, "RPBE": 1.02, "ωB97M-V on a cluster": 0.32}, "agreement": "The slab's 3 methods with dispersion agree on the sign, and span 0.10 eV, or 45% of r²SCAN+rVV10's value. RPBE, without dispersion, has the same sign as r²SCAN+rVV10.", "zero_point_term_to_add_eV": {"r²SCAN+rVV10": 0.01}}, {"quantity": "reverse barrier", "definition": "The energy of the saddle less that of the path's end.", "eV": {"r²SCAN+rVV10": 0.4, "HSE06-D3(BJ)": 0.52, "rev-vdW-DF2": 0.48, "RPBE": 0.71, "ωB97M-V on a cluster": 0.46}, "agreement": "The slab's 3 methods with dispersion span 0.12 eV, or 30% of r²SCAN+rVV10's value.", "zero_point_term_to_add_eV": {"r²SCAN+rVV10": 0.0}}, {"quantity": "largest rise", "definition": "Each method's own largest rise from one state to a later one, between the reactants and the products, among the states that it calculated. In r²SCAN+rVV10 it's from the adsorbed complex to the products apart.", "eV": {"r²SCAN+rVV10": 1.24, "HSE06-D3(BJ)": 1.15, "rev-vdW-DF2": 1.15, "RPBE": 1.35, "ωB97M-V on a cluster": 1.21}, "agreement": "The slab's 3 methods with dispersion span 0.09 eV, or 7% of r²SCAN+rVV10's value.", "zero_point_term_to_add_eV": {"r²SCAN+rVV10": -0.13}}, {"quantity": "adsorption energy", "definition": "The energy of the adsorbed complex less that of the reactants apart. It's negative where the gas binds, before it reacts. Only places near the reacting sites were searched.", "eV": {"r²SCAN+rVV10": -0.85, "HSE06-D3(BJ)": -0.83, "rev-vdW-DF2": -0.78, "RPBE": -0.33, "ωB97M-V on a cluster": -0.82}, "agreement": "The slab's 3 methods with dispersion agree on the sign, and span 0.07 eV, or 8% of r²SCAN+rVV10's value. RPBE, without dispersion, has the same sign as r²SCAN+rVV10.", "zero_point_term_to_add_eV": {"r²SCAN+rVV10": 0.05}}, {"quantity": "reaction energy", "definition": "The energy of the products apart less that of the reactants apart. It's negative where the step releases energy. The surface after was relaxed from this path's end, and may not be in its lowest form.", "eV": {"r²SCAN+rVV10": 0.4, "HSE06-D3(BJ)": 0.32, "rev-vdW-DF2": 0.37, "RPBE": 0.61, "ωB97M-V on a cluster": 0.38}, "agreement": "The slab's 3 methods with dispersion agree on the sign, and span 0.08 eV, or 20% of r²SCAN+rVV10's value. RPBE, without dispersion, has the same sign as r²SCAN+rVV10.", "zero_point_term_to_add_eV": {"r²SCAN+rVV10": -0.08}}, {"quantity": "reaction energy to the lowest product found", "definition": "The same equation's energy, to the lowest product of a separate search over sites and conformers, which a learned potential proposed and DFT relaxed. No path to that product was calculated. This case's series take this value. Its route or site, before it relaxed: at the grafted W, with the acid's other oxygen binding. It's the lower of the two in r²SCAN+rVV10, but in RPBE the product of the plain reaction energy lies lower.", "eV": {"r²SCAN+rVV10": 0.32, "HSE06-D3(BJ)": 0.28, "rev-vdW-DF2": 0.3, "RPBE": 0.64}, "agreement": "The slab's 3 methods with dispersion agree on the sign, and span 0.04 eV, or 12% of r²SCAN+rVV10's value. RPBE, without dispersion, has the same sign as r²SCAN+rVV10."}, {"quantity": "reaction energy before anything leaves", "definition": "The energy of the path's end less that of the reactants apart.", "eV": {"r²SCAN+rVV10": -0.18, "HSE06-D3(BJ)": -0.22, "rev-vdW-DF2": -0.16, "RPBE": 0.3, "ωB97M-V on a cluster": -0.14}, "agreement": "The slab's 3 methods with dispersion agree on the sign, and span 0.06 eV, or 33% of r²SCAN+rVV10's value. RPBE, without dispersion, has the opposite sign to r²SCAN+rVV10.", "zero_point_term_to_add_eV": {"r²SCAN+rVV10": 0.01}}, {"quantity": "desorption energy of what leaves", "definition": "The energy of the products apart less that of the path's end. It includes the surface's relaxation afterwards, and no barrier to it was searched for.", "eV": {"r²SCAN+rVV10": 0.58, "HSE06-D3(BJ)": 0.54, "rev-vdW-DF2": 0.53, "RPBE": 0.3, "ωB97M-V on a cluster": 0.52}, "agreement": "The slab's 3 methods with dispersion agree on the sign, and span 0.05 eV, or 9% of r²SCAN+rVV10's value. RPBE, without dispersion, has the same sign as r²SCAN+rVV10.", "zero_point_term_to_add_eV": {"r²SCAN+rVV10": -0.09}}], "rate_constants": {"about": "log₁₀ of rates in s⁻¹ over one saddle at one site, by harmonic transition-state theory. Each takes its method's energies, and r²SCAN+rVV10's quantum vibrations of the atoms that the zero-point terms cover, with those under 50 cm⁻¹ raised to that. The spread is that of the methods with dispersion. It isn't the whole error, since tunnelling, other paths, anharmonic motion and the other atoms' entropy are left out. None is given where a barrier is too low for the theory, or from a molecule that the method binds by under 3kT. They haven't been checked against measurements, and aren't rates of growth or etching.", "tables": [{"of": "From the gas over the saddle. It's for a free site and an ideal gas at 1 Torr, and holds while adsorbed molecules mostly desorb again. None is given where they would mostly fill the site. The products lie above this saddle, so the whole step can be far slower.", "rates": [{"celsius": 100, "log10_per_second": {"r²SCAN+rVV10": -2.7, "HSE06-D3(BJ)": -3.8, "rev-vdW-DF2": -4.1, "RPBE": -13.5, "ωB97M-V on a cluster": -4.2}, "spread_in_decades": 1.5}, {"celsius": 200, "log10_per_second": {"r²SCAN+rVV10": -2.1, "HSE06-D3(BJ)": -2.9, "rev-vdW-DF2": -3.2, "RPBE": -10.6, "ωB97M-V on a cluster": -3.2}, "spread_in_decades": 1.1}, {"celsius": 300, "log10_per_second": {"r²SCAN+rVV10": -1.6, "HSE06-D3(BJ)": -2.3, "rev-vdW-DF2": -2.5, "RPBE": -8.6, "ωB97M-V on a cluster": -2.5}, "spread_in_decades": 0.9}, {"celsius": 400, "log10_per_second": {"r²SCAN+rVV10": -1.2, "HSE06-D3(BJ)": -1.9, "rev-vdW-DF2": -2.0, "RPBE": -7.2, "ωB97M-V on a cluster": -2.0}, "spread_in_decades": 0.8}]}, {"of": "From the adsorbed complex over the saddle. The molecule can desorb instead, so this doesn't rank gases by how readily they react. The products lie above this saddle, so the whole step can be far slower.", "rates": [{"celsius": 100, "log10_per_second": {"r²SCAN+rVV10": -1.9, "HSE06-D3(BJ)": -2.8, "rev-vdW-DF2": -2.4, "RPBE": -5.7, "ωB97M-V on a cluster": -3.0}, "spread_in_decades": 1.1}, {"celsius": 200, "log10_per_second": {"r²SCAN+rVV10": 1.0, "HSE06-D3(BJ)": 0.3, "rev-vdW-DF2": 0.6, "RPBE": -2.0, "ωB97M-V on a cluster": 0.1}, "spread_in_decades": 0.9}, {"celsius": 300, "log10_per_second": {"r²SCAN+rVV10": 2.9, "HSE06-D3(BJ)": 2.3, "rev-vdW-DF2": 2.6, "RPBE": 0.4, "ωB97M-V on a cluster": 2.2}, "spread_in_decades": 0.7}, {"celsius": 400, "log10_per_second": {"r²SCAN+rVV10": 4.2, "HSE06-D3(BJ)": 3.7, "rev-vdW-DF2": 4.0, "RPBE": 2.1, "ωB97M-V on a cluster": 3.6}, "spread_in_decades": 0.6}]}, {"of": "Backwards from the path's end over the saddle. The molecule can desorb instead, so this doesn't rank gases by how readily they react.", "rates": [{"celsius": 100, "log10_per_second": {"r²SCAN+rVV10": 6.7, "HSE06-D3(BJ)": 5.1, "rev-vdW-DF2": 5.6, "RPBE": 2.5, "ωB97M-V on a cluster": 5.8}, "spread_in_decades": 1.6}, {"celsius": 200, "log10_per_second": {"r²SCAN+rVV10": 7.8, "HSE06-D3(BJ)": 6.5, "rev-vdW-DF2": 6.9, "RPBE": 4.5, "ωB97M-V on a cluster": 7.1}, "spread_in_decades": 1.3}, {"celsius": 300, "log10_per_second": {"r²SCAN+rVV10": 8.5, "HSE06-D3(BJ)": 7.5, "rev-vdW-DF2": 7.8, "RPBE": 5.8, "ωB97M-V on a cluster": 7.9}, "spread_in_decades": 1.0}, {"celsius": 400, "log10_per_second": {"r²SCAN+rVV10": 9.0, "HSE06-D3(BJ)": 8.1, "rev-vdW-DF2": 8.4, "RPBE": 6.7, "ωB97M-V on a cluster": 8.5}, "spread_in_decades": 0.9}]}]}, "notes": ["HSE06-D3(BJ)'s exact exchange is on VASP's coarser grid (PRECFOCK = Fast). "], "states": {"about": "All of these are r²SCAN+rVV10's, unless a key names another method. An atom's number is its place in the cell, and a bonded neighbour is any atom within about 1.3 times the sum of the covalent radii, which at a saddle can be a mere contact. Energies count from the surface before the step, with any arriving gas far away. An imaginary wavenumber is from DFT's curvature along a direction that the optimiser's model gave, so its size is roughly a lower limit. Stiff vibrations are the harmonic ones above 1300 cm⁻¹, of the atoms around the reacting bonds alone. A slab's gap and edges are those of the whole thin slab at its k-points, surface states and underside included, so they aren't the material's own. Where a molecule has no bound empty level, its LUMO is a state of its box. The dipole is the whole cell's, and is positive where its positive end is on top. Bader's charges are from VASP's smooth valence density, in basins that critic2 found, and in tests lay up to 0.23 e from those of our DFT code (about 6% of Si's, and 10% of H's). ", "in_order": [{"state": "the surface before the step", "is": "a minimum", "lengths_Å": {"W112–F116": 1.84}, "bonded_neighbours_Å": {"W112": "O105 1.83, F114 1.84, F116 1.84, F113 1.85, F115 1.86, F117 1.87", "F116": "W112 1.84"}, "bader_charges_e": {"W112": 3.39, "F116": -0.58}, "gap_eV": {"r²SCAN+rVV10": 3.35, "HSE06-D3(BJ)": 4.51}, "band_edges_from_the_vacuum_eV": {"r²SCAN+rVV10": {"highest_filled": -8.51, "lowest_empty": -5.16}, "HSE06-D3(BJ)": {"highest_filled": -9.41, "lowest_empty": -4.9}}, "dipole_e_Å": -0.3}, {"state": "the arriving gas", "is": "a molecule of CH₂O₂", "lengths_Å": {"O118–H121": 0.97}, "stiff_vibrations_per_cm": [1392, 1813, 3029, 3675], "bonded_neighbours_Å": {"O118": "H121 0.97, C119 1.34", "O120": "C119 1.20", "H121": "O118 0.97"}, "bader_charges_e": {"O118": -1.19, "O120": -1.2, "H121": 0.64}, "homo_lumo_gap_eV": {"r²SCAN+rVV10": 6.05, "HSE06-D3(BJ)": 7.46}}, {"state": "the adsorbed complex", "is": "a minimum off the path, the lowest that was found with the gas whole, which may lie at another site", "energy_eV": -0.85, "lengths_Å": {"O118–H121": 1.0, "H121–O106": 1.64, "O120–H111": 1.7}, "stiff_vibrations_per_cm": [1395, 1435, 1713, 3040, 3076], "bonded_neighbours_Å": {"O106": "H109 0.97, Si82 1.64", "H111": "O108 0.98", "O118": "H121 1.00, C119 1.30", "O120": "C119 1.22", "H121": "O118 1.00"}, "bader_charges_e": {"O106": -1.48, "H111": 0.68, "O118": -1.22, "O120": -1.23, "H121": 0.68, "sum over the atoms from the gas": 0.01}, "gap_eV": {"r²SCAN+rVV10": 3.18, "HSE06-D3(BJ)": 4.38}, "dipole_e_Å": -0.13}, {"state": "the path's start", "is": "a minimum", "energy_eV": -0.37, "lengths_Å": {"H121–F116": 1.61, "W112–O120": 2.25, "O118–H121": 0.99, "W112–F116": 1.96}}, {"state": "the saddle", "is": "a saddle", "energy_eV": 0.22, "lengths_Å": {"H121–F116": 1.01, "W112–O120": 2.02, "O118–H121": 1.42, "W112–F116": 2.75}, "angles_deg": {"O118–H121–F116": 164, "W112–F116–H121": 105, "F116–W112–O120": 67}, "stiff_vibrations_per_cm": [1364, 1397, 1580, 2482, 3061], "bonded_neighbours_Å": {"W112": "O105 1.82, O120 2.02, F113 1.84, F114 1.85, F115 1.85, F117 1.86", "F116": "H121 1.01", "O118": "C119 1.24", "O120": "C119 1.28, W112 2.02", "H121": "F116 1.01"}, "bader_charges_e": {"W112": 3.35, "F116": -0.8, "O118": -1.21, "O120": -1.22, "H121": 0.75}, "gap_eV": {"r²SCAN+rVV10": 3.16, "HSE06-D3(BJ)": 4.34}, "dipole_e_Å": -0.13}, {"state": "the path's end", "is": "a minimum", "energy_eV": -0.18, "lengths_Å": {"H121–F116": 0.96, "W112–O120": 1.96, "O118–H121": 1.62, "W112–F116": 4.72}, "stiff_vibrations_per_cm": [1382, 1676, 3039, 3283], "bonded_neighbours_Å": {"W112": "O105 1.83, O120 1.96, F115 1.83, F117 1.84, F113 1.86, F114 1.86", "F116": "H121 0.96", "O118": "C119 1.22", "O120": "C119 1.31, W112 1.96", "H121": "F116 0.96"}, "bader_charges_e": {"W112": 3.35, "F116": -0.81, "O118": -1.2, "O120": -1.17, "H121": 0.78}, "gap_eV": {"r²SCAN+rVV10": 2.88, "HSE06-D3(BJ)": 4.05}, "dipole_e_Å": -0.16}, {"state": "the surface after the step", "is": "a minimum", "lengths_Å": {"W112–O120": 1.92}, "stiff_vibrations_per_cm": [1376, 1759, 3007], "bonded_neighbours_Å": {"W112": "O105 1.84, O120 1.92, F115 1.84, F117 1.85, F113 1.86, F114 1.86", "O118": "C119 1.20", "O120": "C119 1.34, W112 1.92"}, "bader_charges_e": {"W112": 3.35, "O118": -1.18, "O120": -1.14}, "gap_eV": {"r²SCAN+rVV10": 3.14, "HSE06-D3(BJ)": 4.3}, "band_edges_from_the_vacuum_eV": {"r²SCAN+rVV10": {"highest_filled": -8.26, "lowest_empty": -5.12}, "HSE06-D3(BJ)": {"highest_filled": -9.19, "lowest_empty": -4.89}}, "dipole_e_Å": -0.22}, {"state": "the leaving gas", "is": "a molecule of HF", "lengths_Å": {"H121–F116": 0.92}, "stiff_vibrations_per_cm": [4060], "bonded_neighbours_Å": {"F116": "H121 0.92", "H121": "F116 0.92"}, "bader_charges_e": {"F116": -0.77, "H121": 0.77}, "homo_lumo_gap_eV": {"r²SCAN+rVV10": 9.72, "HSE06-D3(BJ)": 10.73}}]}, "structures": {"about": "Positions in Å of the reacting groups and the atoms that hold them, with the vacuum along +z. The slab is periodic in its plane, so two bonded atoms may be printed a cell apart. The minima and saddles are r²SCAN+rVV10's."}, "notes_on_the_results": {"doubts": ["The path's start lies 0.48 eV above the adsorbed complex. No path up to it was converged, so a higher saddle may lie there. Or a much easier way may start from that complex."]}, "run_times": ["search for the lowest product with the learned potential PET-MAD and D3(BJ), 2 runs (119 to 122 atoms): 458 to 545 s each on 16 vCPUs (Intel Xeon).", "first guesses at the step's saddles with the learned potential PET-MAD and D3(BJ), 2 runs (119 to 122 atoms): 545 to 653 s each on 16 vCPUs (AMD EPYC).", "relaxations with a learned potential, and not DFT, 3 runs (117 to 122 atoms): 47 to 62 s each on one shared H100.", "checks of the proposed structures with the learned potential PET-MAD and D3(BJ), 3 runs (119 to 122 atoms): 50 to 725 s each on 8 vCPUs (AMD EPYC).", "search for the step's paths with the learned potential PET-MAD and D3(BJ) (122 atoms): 6,599 s on 16 vCPUs (AMD EPYC).", "searches for saddles and their ends with a learned potential, and not DFT, 3 runs (122 atoms): 42 to 290 s each on one shared H100.", "single points of a molecule or a capped cluster in HSE06-D3(BJ), ωB97M-V, r²SCAN+rVV10, in a triple-zeta basis, in PySCF, 7 runs (2 to 13 atoms): 8 to 160 s each on 8 vCPUs (AMD EPYC, Intel Xeon)."]}